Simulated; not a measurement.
{"property": "adsorption energy", "adsorbate": "GaEt3", "adsorbate_name": "triethylgallium", "adsorbate_formula": "C6H15Ga", "surface": "bare amorphous InGaZnO₄", "series": ["Adsorption of compounds of Ga on bare amorphous InGaZnO₄, changing the ligands", "Adsorption of the compounds MEt3 on bare amorphous InGaZnO₄, changing the central atom M"], "definition": "The energy of the slab with one adsorbate, less those of the relaxed clean slab and the free adsorbate, so that a negative one means binding. It has no zero-point, thermal or spin–orbit term.", "method": "Plane-wave PAW DFT, with a dipole correction and Gaussian smearing of 0.01 eV, extrapolated to none. r²SCAN+rVV10 relaxed the slabs at a cutoff of 570 eV with the Γ point. rev-vdW-DF2, RPBE-D3, HSE06-D3 and ωB97M-V are self-consistent single points on those structures, at 510 eV (570 for ωB97M-V). D3 is the dftd3 library's, with zero damping for RPBE and Becke–Johnson damping for HSE06. The free adsorbate is in a box, at Γ, relaxed from a conformer that the learned potential OrbMol chose. The DFT code's cutoffs are the middle of a smooth edge, and its single points have its search for lower electronic states. The slab's runs have no spin, and that with the adsorbate was tested for a magnetic state.", "slab": "The slab was cut from a glass that the learned potential PET-MAD-S 1.6 quenched from the melt, and that r²SCAN+rVV10 relaxed to zero stress. Its lower part is held, and carries three split water molecules. That potential placed the water, and annealed the slab, and r²SCAN+rVV10 then chose among several forms. Its cell has 51 O, 12 Zn, 12 In, 12 Ga and 6 H, and one adsorbate on one side, which is 0.86 per nm².", "search": "The learned potential PET-MAD with D3 and another learned potential proposed poses from 240 starts and 48 further moves. DFT took a few steps in 13 trials, and went on to relax 6. The search was for the whole molecule, and didn't look for its reactions, whose products may lie much lower. Starts were put in contact, so a barrier may lie between the gas and a structure here.", "known_errors": "Against 25 measured energies of small molecules on bare MgO, TiO₂ and ZnO, r²SCAN+rVV10 passed our check. It missed them by 0.12 eV on average (20% of their mean), always binding too strongly, and changes between like cases by 0.08 eV (23%). The other methods' errors in the energies were 9% in rev-vdW-DF2, 17% in RPBE-D3, 24% in HSE06-D3 and 19% in ωB97M-V. None of those adsorbates had Ga, so this case counts as unchecked. In 76 adsorptions of molecules on silicon and, less often, its oxide and nitride, mostly weak ones, the mean differences from our values corrected to CCSD(T) were 8% (0.05 eV) for r²SCAN+rVV10, 10% for rev-vdW-DF2, 12% for ωB97M-V, 15% for RPBE-D3 and 17% for HSE06-D3. In 70 random cases, two searches that were at least as thorough as this one differed by over 0.05 eV in five (by up to 1.2 eV, or about 50%), and in a sixth only one of them found a minimum with the molecule whole. So a lower structure is missed in a few per cent or more. In 25 cases, 1.3 to 2 times the area moved the energy by 0.02 eV on average (1%), and 0.19 at most. In 27 cases on nine crystalline faces, a slab half as thick again moved it by 0.01 eV on average (1%) and 0.08 at most, but on rutile TiO₂(110) the thickness moved it by up to 0.3 eV (12%). ", "notes": ["This is one patch of 1.2 nm² of one glass, whose sites differ from each other and from other patches'."], "doubts": ["Some of these results are doubtful; see the notes after them."], "adsorption_energy_eV": {"r²SCAN+rVV10": -2.1, "rev-vdW-DF2": -1.56, "RPBE-D3": -1.61, "HSE06-D3": -2.02, "ωB97M-V": -2.05}, "agreement": "The 5 functionals agree on the sign. They span 0.54 eV, or 26% of r²SCAN+rVV10's value.", "lower_product_from_another_start": {"about": "So in r²SCAN+rVV10 the whole adsorbate is at best metastable. The barrier to this wasn't calculated and may be high, and other products may lie lower.", "binding": "It is split into C4H10Ga (bonded to the surface's O) and C2H5 (bonded to the surface's Ga). Within the adsorbate 1 Ga–C bond opened. Within the slab 1 In–O and 1 Ga–O bonds opened and 1 In–O and 2 Zn–O bonds formed.", "energy_from_the_same_zero_eV": {"r²SCAN+rVV10": -2.92, "rev-vdW-DF2": -2.56, "RPBE-D3": -2.62, "HSE06-D3": -2.89, "ωB97M-V": -2.9}}, "in_r²SCAN+rVV10": {"geometry": {"about": "A bond here is a distance within 0.4 Å of the sum of two covalent radii, or 0.3 Å with H.", "binding": "Its Ga is bonded to 1 O of the surface; 1 of its C is bonded to 1 Zn of the surface.", "bonds_to_the_surface": {"adsorbate Ga (which had bonds to 3 C) to surface O (which had bonds to 3 Zn)": {"ang": [1.94], "bond_index_ICOBI": [0.6]}, "adsorbate C (which had bonds to 1 C, 2 H and 1 Ga) to surface Zn (which had bonds to 3 O)": {"ang": [2.05], "bond_index_ICOBI": [0.34]}}, "height_of_its_lowest_C_over_the_outermost_O_ang": -0.22, "its_most_changed_bonds_free_and_adsorbed_ang": {"Ga–C": [[1.971, 2.5], [1.971, 1.951], [1.971, 1.959]], "C–H": [[1.092, 1.108], [1.092, 1.098], [1.092, 1.098], [1.092, 1.096]], "C–C": [[1.528, 1.538], [1.528, 1.526], [1.528, 1.528]]}, "angles_free_and_adsorbed_deg": {"at its bonded Ga": [[119.9, 120.0, 120.0], [102.3, 105.5, 131.3]]}, "largest_move_in_the_slab_but_for_H_ang": {"Zn": 0.74}, "shortest_distance_to_its_periodic_images_ang": 3.72}, "parts_of_the_energy_eV": {"straining_the_slab": 1.13, "straining_the_adsorbate": 2.02, "between_its_periodic_images_without_the_slab": -0.02, "joining_the_two_in_those_shapes": -5.23}, "rVV10's_term_within_the_whole_eV": -0.71, "bader_charges_e": {"net_on_the_adsorbate's_atoms": 0.23, "at_its_closest_bonds_before_and_after": {"adsorbate Ga (which had bonds to 3 C)": [1.26, 1.39], "surface O (which had bonds to 3 Zn)": [-1.22, -1.29], "adsorbate C (which had bonds to 1 C, 2 H and 1 Ga)": [-0.36, -0.39], "surface Zn (which had bonds to 3 O)": [1.28, 1.18]}}, "dipole_of_the_free_adsorbate_debye": 0.01, "shift_of_the_vacuum_level_on_adsorption_eV": -0.76, "other_relaxed_structures": [{"binding": "Its Ga is bonded to 1 O of the surface; 1 of its C is bonded to 1 Zn of the surface.", "closest_bonds": ["adsorbate Ga (which had bonds to 3 C) to surface O (which had bonds to 2 Ga), 2.02 Å", "adsorbate C (which had bonds to 1 C, 2 H and 1 Ga) to surface Zn (which had bonds to 3 O), 2.37 Å"], "energy_from_the_same_zero_eV": -2.0}], "structure": {"about": "In Å, from the slab's nearest atom, with z along the outward normal.", "cell_ang": [[10.829, 0.0, 0.0], [0.318, 10.751, 0.0], [0.0, 0.0, 32.0]], "adsorbate": ["Ga 0.35 0.30 1.88", "C 0.11 -2.60 2.22", "C 0.89 -1.39 2.71", "H 0.53 -3.54 2.59", "H -0.94 -2.56 2.53", "H 0.13 -2.67 1.12", "H 1.96 -1.50 2.47", "H 0.83 -1.29 3.80", "C -3.07 1.73 2.28", "C -2.05 0.60 2.50", "H -3.99 1.33 1.81", "H -3.42 2.18 3.21", "H -2.66 2.56 1.68", "H -1.29 1.01 3.18", "H -2.51 -0.21 3.08", "C 2.41 2.18 1.33", "C 1.06 2.11 2.06", "H 2.86 3.17 1.39", "H 3.12 1.46 1.76", "H 2.29 1.96 0.27", "H 0.35 2.83 1.63", "H 1.17 2.39 3.11"], "nearest_atoms_of_the_slab": ["O 0.00 0.00 0.00", "Zn -1.96 -0.36 0.69", "Zn -4.03 2.14 -0.22", "In -0.35 5.03 0.44", "O 1.60 5.34 0.67", "O -3.69 3.98 -0.37", "O 2.07 3.67 -1.86", "Ga 4.47 0.15 -0.23", "O 4.94 1.88 -0.56", "O -0.90 3.45 -0.78", "O -2.14 -4.94 1.56", "O -2.98 -1.94 0.65", "Zn 1.32 -0.24 -1.43", "O 4.86 -0.87 1.23", "Zn -0.80 1.59 -0.82", "O -2.73 0.82 -0.85", "Ga -2.67 -3.72 0.36", "O -1.43 -4.16 -1.01", "O 3.21 -0.36 -1.50", "O 4.25 4.87 -0.80", "Ga 2.41 5.28 -0.91", "In 4.13 3.17 -2.08", "O 0.31 1.45 -2.44", "Ga -4.81 -1.95 0.32", "In -0.25 -3.37 -2.52", "Ga 0.64 3.23 -2.94"]}}, "orbital_levels_from_the_vacuum_eV": {"about": "A thin slab's edges differ from a thick crystal's, and may be those of either face. An empty level within 1.2 eV of the vacuum is left out.", "r²SCAN+rVV10": {"clean_slab_over_the_whole_zone": {"highest_filled": -7.22, "lowest_empty": -5.28}, "free_adsorbate": {"highest_filled": -5.84}, "with_the_adsorbate_on_the_mesh": {"highest_filled": -6.32, "lowest_empty": -4.48, "shares_of_those_on_the_adsorbate": [0.78, 0.03]}}, "HSE06": {"clean_slab_over_the_whole_zone": {"highest_filled": -8.01, "lowest_empty": -4.99}, "free_adsorbate": {"highest_filled": -6.43}, "with_the_adsorbate_on_the_mesh": {"highest_filled": -6.91, "lowest_empty": -4.21, "shares_of_those_on_the_adsorbate": [0.89, 0.02]}}}, "notes_on_the_results": {"doubts": ["It counts as whole, but has 1 Ga–C bond stretched by over 18%, and so has gone part of the way to a reaction."]}, "runs_below": "They are those on the slab with its adsorbate, and any that ran out of memory. The references' had like inputs, and are left out with their warnings. The first steps were stopped after six on purpose, which the DFT code can call a failure.", "run_times": ["relaxations with a learned potential, and not DFT (115 atoms): 48 s on one shared H100.", "search for poses with the learned potential PET-MAD-S 1.6.0 and D3 (115 atoms): 924 s on 16 vCPUs (Intel Xeon).", "r²SCAN+rVV10 first steps from several poses in the DFT code, 4 runs (115 atoms): 315 to 506 s each on 8 vCPUs (AMD EPYC, Intel Xeon).", "r²SCAN+rVV10 relaxation, 6 runs (115 atoms): 214 to 428 s each on 8 vCPUs (AMD EPYC, Intel Xeon).", "r²SCAN+rVV10 single point, 3 runs (115 atoms): 92 to 244 s each on 8 vCPUs (AMD EPYC, Intel Xeon).", "rev-vdW-DF2 and RPBE single points, 2 runs (115 atoms): 35 to 44 s each on 8 vCPUs (AMD EPYC).", "HSE06 single point, 2 runs (115 atoms): 503 to 658 s each on 8 vCPUs (Intel Xeon).", "run in the DFT code that needed more memory: 420 s on 8 vCPUs (AMD EPYC).", "ωB97M-V single point (115 atoms): 425 s on 16 vCPUs (AMD EPYC).", "ωB97M-V single point (115 atoms): 860 s on 8 vCPUs (AMD EPYC)."]}